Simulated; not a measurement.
{"formula": "Ca3Pd2Ga7", "space_group": "R-3m", "property": "optical response and colour of a metal", "method": {"name": "r²SCAN", "program": "dft", "known_error": "In our tests on 21 metals, its reflectance near 633 nm missed the measured one by 4 percentage points in the median, but by 19 to 28 in copper, TiN and AuAl₂, and in an earlier test by 38 in VN."}, "notes": ["The spectrum is that of independent particles, without local fields or spin–orbit coupling. The free electrons' damping isn't calculated, but taken as 0.1 eV. The transitions between bands are smeared by 0.1 eV, and their lifetimes, which would smooth peaks and dips, are left out.", "A reflectance is a flat surface's at normal incidence, and the colour is that of its mirror reflection in daylight. They and ε are means over polarisations. The film is free-standing and has that mean ε, and the sunlight is AM1.5G. The sphere is far smaller than the wavelength, and a value for a range is a mean over photon energy.", "The lowest plasmon is taken as the first energy at which ε₁ rises through zero with an ε₂ under 2, or under 5 if that zero is sharp. The strongest peak of energy loss can lie far higher. Over 8 eV ε₁ often grazes zero, so the plasmon can be many eV wide, and another zero could have counted. Its energy hasn't been tested against measurement."], "structure": {"cell": {"a": 5.525, "c": 25.918}, "sites": [["Ca", "3a", 0, 0, 0], ["Ca", "6c", 0, 0, 0.144], ["Pd", "6c", 0, 0, 0.3377], ["Ga", "3b", 0, 0, 0.5], ["Ga", "18h", 0.1613, 0.8387, 0.2534]], "relaxed_in": "r²SCAN", "starting_structure": "a calculated one from the Alexandria database"}, "values": {"unscreened_plasma_energy_of_free_electrons_eV": 5.01, "least_unscreened_plasma_energy_over_polarisations_eV": 4.62, "polarisation_of_plasmon_and_onset": "across c", "lowest_plasmon_eV": 13.04, "interband_onset_eV": null, "reflectance_percent": {"450 nm": 51, "550 nm": 60, "633 nm": 64, "650 nm": 66}, "permittivity_at_633_nm": {"ε1": -9.3, "ε2": 13}, "interband_ε2": {"0.5 eV": 96, "0.75 eV": 67, "1 eV": 44, "1.25 eV": 30, "1.5 eV": 19, "2 eV": 13, "3 eV": 10, "5 eV": 6.2}, "plasmonic_quality_−ε1/ε2_at_633_nm": 0.69, "colour_CIELAB": {"L*": 82, "a*": -1, "b*": 8, "C*": 8}, "sunlight_absorbed_by_an_opaque_piece_percent": 31, "daylight_through_a_10_nm_film_percent": 31, "width_of_hyperbolic_range_eV": 0.0, "absorption_of_a_small_sphere_in_water_um2_per_um3": {"400 to 700 nm": 22, "700 to 1350 nm": 3.7}, "mean_interband_ε2_from_800_to_2500_nm": 47}, "ground_state": {"method": "r²SCAN", "program": "dft", "energy_above_hull_meV_per_atom": 78, "magnetic_order": "none"}, "notes_on_the_results": {"notes": ["The free electrons' plasma energy is 5.01 eV (5.2 across c and 4.6 along c). The plasmon is given for light polarised across c, where the crystal conducts best. With the transitions between bands, the lowest plasmon lies at 13.04 eV, where that polarisation's ε₁ rises through zero and ε₂, with the free electrons' part, is 0.60.", "For light polarised across c, the ε₂ of the transitions between bands is already over 1 at 0.3 eV, the lowest energy that is looked at, so no onset is given. A clear window, in which it stays under 1 just above the plasmon, is looked for only where the plasmon lies under 5 eV.", "At 633 nm, depending on the polarisation, it reflects 62% across c and 69% along c, a contrast of 7 points.", "The absorption of a small sphere of it in water has no strong, clear peak between 0.5 and 5 eV, but rises to 87 μm² per μm³ by 5 eV. The sphere's plasmon needs ε₁ near −3.5 and a small ε₂."]}, "run_times": {"this_property": ["r²SCAN single point with independent-particle optics (12 atoms, 256 k-points, 173 bands, k·p interpolation between the k-points): 1.8 min on 4 vCPUs (AMD EPYC)."]}}